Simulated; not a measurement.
{"material": "YIr on CdS(10-10)", "family": "metallic compounds on III–V and II–VI semiconductors", "design": {"semiconductor": "CdS", "face": "(10-10)", "contact": "YIr"}, "name": "YIr on CdS(10-10)", "semiconductor": "CdS", "semiconductor_face": "(10-10)", "contact": "YIr", "contact_structure": "relaxed from COD 1523282", "contact_space_group": "Pm-3m", "spin": "none, so any magnetic order is left out", "terminating_element": null, "segregated_element": null, "method": "Periodic cells of alternating semiconductor and contact, each with two interfaces and its own orientation of the contact, which takes the strain. The learned potential PET-MAD chose each cell's endings and arrangement. Our DFT code then relaxed all but the semiconductor's middle in r²SCAN (PAW, 480 eV). A barrier joins r²SCAN's Fermi level to the bulk's HSE06 band edges through the electrostatic potential in that middle, with spin–orbit coupling in the valence edge. It and the interface energy are means of the cell's two interfaces. The interface energy is against the bulk semiconductor and the strained contact, whose strain energy is the learned potential's, at the chemical potentials given, and against the pure element for any added atoms. A relaxation has settled once its forces are under 0.12 eV/Å and the next step promises under 0.03 eV, or once they are under 0.35 eV/Å and two steps have gained under 0.03 eV.", "check_against_measurements": {"summary": "This method failed its comparison with measurements on such contacts. Against 47 published barriers of cleanly laid contacts on III–V crystals, nearly all pure metals and two on an antimony-covered face, it was 0.30 eV off (root mean square), and 0.19 eV too low on average. The difference between two contacts on one crystal was 0.22 eV off, which is worse than the 0.17 eV of predicting none, though the difference between two semiconductors under one metal did beat that. These compounds, the ordered alloys and interface energies are unchecked. So these values are this method's, and aren't known to be a real contact's.", "properties": {}}, "notes": ["every interface is clean and at 0 K; the search lets the outer 3 to 4 Å of each crystal mix, which for a reactive metal can take up most or all of the contact, as that may be only 11 Å thick", "the search is short and can miss the lowest arrangement, and the barriers have no image lowering or band bending", "the k-mesh is shifted to leave out the zone's centre, so states at a band's very edge aren't sampled; a negative barrier means that the Fermi level lies in the band, and its size is rough", "VASP supplied the band edges' small steps from the k-mesh to the true extrema, and the spin–orbit shift", "the comparison with measurements above has no II–VI crystal; in a separate one, electron barriers on ZnS, ZnTe and CdTe were nearly 0.4 eV too low"], "caution": "Some of these results are doubtful; see the notes after them.", "electron_barrier_eV": 0.01, "hole_barrier_eV": 2.15, "hse06_band_gap_eV": 2.16, "interface_energy_J_per_m2": -1.19, "values_are": "means over the cells", "cells_without_a_result": 0, "barrier_standard_error_eV": 0.13, "barrier_standard_error_is": "from the difference between a cell's two interfaces", "chemical_potentials_against_the_elements_eV": {"Cd": -0.81, "S": -0.81, "Y": -0.88, "Ir": -0.88}, "cells": [{"contact_face": "(100)", "contact_strains_percent": [4.4, -0.5], "area_angstrom2": 84.8, "formula": "Cd37Ir28S43Y38", "electron_barrier_eV": -0.05, "hole_barrier_eV": 2.21, "interface_energy_J_per_m2": -1.32, "rough_electron_barriers_at_the_semiconductors_upper_and_lower_faces_from_the_field_in_its_middle_eV": [-0.3, 0.2], "depth_of_the_deepest_atom_whose_bonding_differs_from_the_bulks_angstrom": 3.6, "k_mesh": [4, 4, 1], "largest_force_eV_per_angstrom": 0.073, "relaxation_settled": true, "thickest_mixed_layer_angstrom": 2.5, "contact_atoms": 66, "contact_atoms_over_3.6_angstrom_from_the_semiconductors": 42, "structure_from_the_learned_potential": {"lattice_angstrom": [[4.17, 6.778, 0.0], [-8.341, 6.778, 0.0], [2.877, 0.221, 41.046]], "species": ["Ir", "Ir", "Ir", "Ir", "Ir", "Ir", "Ir", "Y", "Y", "Y", "Y", "Y", "Y", "Y", "S", "S", "S", "S", "S", "S", "Cd", "S", "Y", "Cd", "Cd", "S", "S", "S", "Cd", "Cd", "Cd", "Cd", "S", "Cd", "S", "Cd", "S", "Cd", "S", "Cd", "S", "Cd", "S", "Cd", "S", "Cd", "S", "Cd", "S", "Cd", "S", "Cd", "S", "Cd", "S", "Cd", "S", "Cd", "S", "Cd", "S", "Cd", "S", "Cd", "S", "Cd", "S", "Cd", "S", "Cd", "S", "Cd", "S", "Cd", "S", "Cd", "S", "Cd", "S", "Cd", "Cd", "Cd", "S", "S", "S", "Cd", "Cd", "Y", "Y", "Cd", "Cd", "S", "S", "S", "S", "S", "S", "Y", "Y", "Y", "Y", "Y", "Y", "Y", "Ir", "Ir", "Ir", "Ir", "Ir", "Ir", "Ir", "Y", "Y", "Y", "Y", "Y", "Y", "Y", "Ir", "Ir", "Ir", "Ir", "Ir", "Ir", "Ir", "Y", "Y", "Y", "Y", "Y", "Y", "Y", "Ir", "Ir", "Ir", "Ir", "Ir", "Ir", "Ir", "Y", "Y", "Y", "Y", "Y", "Y", "Y"], "cartesian_positions_angstrom": [[2.499, 4.595, -15.4], [0.672, 7.539, -15.389], [-0.508, 2.622, -15.37], [-7.013, 6.538, -15.346], [-4.052, 8.506, -15.293], [-1.078, 10.335, -15.297], [-2.253, 5.579, -15.229], [0.114, 5.068, -13.774], [2.986, 6.92, -13.752], [-4.617, 5.977, -13.691], [-2.739, 3.143, -13.581], [-6.555, 9.108, -13.614], [-3.477, 10.888, -13.53], [-1.557, 8.0, -13.474], [-7.083, 6.654, -12.723], [-4.091, 8.396, -12.584], [0.835, 7.463, -12.244], [-0.991, 10.5, -12.145], [2.474, 4.582, -12.059], [-0.827, 3.655, -11.558], [-5.347, 7.714, -10.324], [-1.649, 7.156, -10.154], [0.64, 5.538, -10.206], [-1.493, 9.603, -9.812], [-1.844, 1.978, -9.828], [1.964, 4.387, -8.047], [-2.089, 4.093, -7.916], [-2.084, 10.971, -7.842], [-6.18, 6.795, -7.918], [2.228, 6.959, -7.79], [-2.139, 6.639, -7.695], [-4.119, 3.343, -6.574], [0.006, 7.572, -6.599], [-4.286, 10.253, -6.683], [-4.155, 7.677, -6.593], [0.006, 3.446, -6.623], [0.165, 0.862, -6.583], [0.0, 6.781, -4.214], [0.0, 4.226, -4.214], [-4.17, 6.781, -4.214], [-4.17, 4.226, -4.214], [0.0, 0.003, -4.214], [-4.17, 11.004, -4.214], [-2.085, 3.392, -3.01], [2.085, 7.615, -3.01], [-2.085, 10.169, -3.01], [-2.085, 7.615, -3.01], [2.085, 3.392, -3.01], [-6.256, 7.615, -3.01], [2.085, 6.781, -0.602], [2.085, 4.226, -0.602], [-2.085, 6.781, -0.602], [-2.085, 4.226, -0.602], [-6.256, 6.781, -0.602], [-2.085, 11.004, -0.602], [0.0, 3.392, 0.602], [0.0, 0.837, 0.602], [-4.17, 3.392, 0.602], [0.0, 7.615, 0.602], [-4.17, 10.169, 0.602], [-4.17, 7.615, 0.602], [0.0, 0.003, 3.01], [-4.17, 11.004, 3.01], [0.0, 6.781, 3.01], [0.0, 4.226, 3.01], [-4.17, 6.781, 3.01], [-4.17, 4.226, 3.01], [2.085, 3.392, 4.214], [-6.256, 7.615, 4.214], [-2.085, 3.392, 4.214], [2.085, 7.615, 4.214], [-2.085, 10.169, 4.214], [-2.085, 7.615, 4.214], [-6.232, 6.86, 6.69], [-2.091, 11.079, 6.6], [2.043, 6.749, 6.557], [2.068, 4.206, 6.579], [-2.076, 6.781, 6.581], [-2.03, 4.248, 6.557], [0.008, 3.348, 7.793], [-4.154, 3.626, 7.855], [-4.183, 10.264, 7.882], [-4.003, 7.666, 8.016], [-0.192, 0.791, 8.023], [0.003, 7.733, 8.167], [-0.754, 4.787, 10.04], [1.914, 3.55, 10.042], [-2.146, 7.78, 10.115], [2.13, 7.775, 10.14], [-3.77, 4.713, 10.277], [-3.752, 11.363, 10.339], [-1.919, 10.006, 11.648], [0.018, 6.826, 11.694], [3.999, 6.631, 11.748], [-2.001, 3.035, 11.878], [-3.832, 6.653, 12.074], [-6.023, 9.736, 12.653], [-6.577, 7.225, 13.824], [-4.724, 4.36, 13.877], [-3.509, 9.154, 13.848], [-1.733, 6.281, 13.947], [1.178, 8.199, 13.949], [-0.099, 3.343, 13.956], [2.986, 5.323, 13.959], [-2.957, 11.584, 15.444], [-1.164, 8.664, 15.513], [0.621, 5.733, 15.579], [-0.582, 1.009, 15.541], [-4.198, 6.787, 15.578], [-5.946, 9.602, 15.597], [-2.431, 3.916, 15.6], [-3.564, 9.17, 17.264], [2.995, 5.295, 17.279], [1.194, 8.208, 17.303], [-4.766, 4.344, 17.285], [-6.544, 7.233, 17.259], [0.003, 3.364, 17.303], [-1.789, 6.275, 17.312], [-4.16, 6.756, 19.009], [-5.943, 9.655, 18.954], [0.606, 5.785, 18.966], [-1.187, 8.698, 18.967], [-2.974, 11.59, 18.934], [-0.591, 0.94, 18.945], [-2.385, 3.852, 18.968], [-3.565, 9.173, 20.651], [2.987, 5.298, 20.624], [1.196, 8.21, 20.664], [-4.758, 4.334, 20.664], [-6.545, 7.237, 20.629], [0.007, 3.364, 20.649], [-1.779, 6.271, 20.671], [-4.149, 6.749, 22.402], [-5.952, 9.653, 22.319], [0.603, 5.792, 22.342], [-1.182, 8.688, 22.361], [-2.967, 11.592, 22.285], [-0.595, 0.95, 22.287], [-2.375, 3.853, 22.32], [-3.561, 9.18, 24.019], [2.981, 5.304, 23.954], [1.2, 8.217, 24.057], [-4.739, 4.327, 24.047], [-6.562, 7.233, 23.963], [-0.002, 3.372, 24.02], [-1.759, 6.266, 24.032]]}, "structure_relaxed_in_r2scan": {"lattice_angstrom": [[4.17, 6.778, 0.0], [-8.341, 6.778, 0.0], [2.875, 0.239, 41.117]], "species": ["Ir", "Ir", "Ir", "Ir", "Ir", "Ir", "Ir", "Y", "Y", "Y", "Y", "Y", "Y", "Y", "S", "S", "S", "S", "S", "S", "Cd", "S", "Y", "Cd", "Cd", "S", "S", "S", "Cd", "Cd", "Cd", "Cd", "S", "Cd", "S", "Cd", "S", "Cd", "S", "Cd", "S", "Cd", "S", "Cd", "S", "Cd", "S", "Cd", "S", "Cd", "S", "Cd", "S", "Cd", "S", "Cd", "S", "Cd", "S", "Cd", "S", "Cd", "S", "Cd", "S", "Cd", "S", "Cd", "S", "Cd", "S", "Cd", "S", "Cd", "S", "Cd", "S", "Cd", "S", "Cd", "Cd", "Cd", "S", "S", "S", "Cd", "Cd", "Y", "Y", "Cd", "Cd", "S", "S", "S", "S", "S", "S", "Y", "Y", "Y", "Y", "Y", "Y", "Y", "Ir", "Ir", "Ir", "Ir", "Ir", "Ir", "Ir", "Y", "Y", "Y", "Y", "Y", "Y", "Y", "Ir", "Ir", "Ir", "Ir", "Ir", "Ir", "Ir", "Y", "Y", "Y", "Y", "Y", "Y", "Y", "Ir", "Ir", "Ir", "Ir", "Ir", "Ir", "Ir", "Y", "Y", "Y", "Y", "Y", "Y", "Y"], "cartesian_positions_angstrom": [[2.487, 4.618, -15.482], [0.68, 7.512, -15.479], [-0.498, 2.606, -15.39], [-7.037, 6.53, -15.379], [-4.065, 8.5, -15.334], [-1.082, 10.342, -15.37], [-2.259, 5.582, -15.298], [0.112, 5.07, -13.832], [2.972, 6.906, -13.801], [-4.633, 5.974, -13.747], [-2.729, 3.144, -13.642], [-6.552, 9.096, -13.666], [-3.482, 10.894, -13.589], [-1.524, 8.016, -13.578], [-7.104, 6.66, -12.69], [-4.043, 8.381, -12.623], [0.847, 7.484, -12.218], [-0.98, 10.506, -12.162], [2.467, 4.545, -12.069], [-0.874, 3.682, -11.568], [-5.333, 7.704, -10.371], [-1.668, 7.153, -10.117], [0.631, 5.557, -10.259], [-1.482, 9.607, -9.844], [-1.838, 1.977, -9.862], [1.951, 4.386, -8.049], [-2.122, 4.075, -7.904], [-2.085, 10.973, -7.853], [-6.172, 6.81, -7.966], [2.23, 6.977, -7.8], [-2.153, 6.618, -7.686], [-4.156, 3.33, -6.578], [-0.009, 7.566, -6.583], [-4.287, 10.252, -6.704], [-4.163, 7.679, -6.578], [-0.002, 3.448, -6.642], [0.175, 0.866, -6.581], [0.0, 6.781, -4.214], [0.0, 4.226, -4.214], [-4.17, 6.781, -4.214], [-4.17, 4.226, -4.214], [0.0, 0.003, -4.214], [-4.17, 11.004, -4.214], [-2.085, 3.392, -3.01], [2.085, 7.615, -3.01], [-2.085, 10.169, -3.01], [-2.085, 7.615, -3.01], [2.085, 3.392, -3.01], [-6.256, 7.615, -3.01], [2.085, 6.781, -0.602], [2.085, 4.226, -0.602], [-2.085, 6.781, -0.602], [-2.085, 4.226, -0.602], [-6.256, 6.781, -0.602], [-2.085, 11.004, -0.602], [0.0, 3.392, 0.602], [0.0, 0.837, 0.602], [-4.17, 3.392, 0.602], [0.0, 7.615, 0.602], [-4.17, 10.169, 0.602], [-4.17, 7.615, 0.602], [0.0, 0.003, 3.01], [-4.17, 11.004, 3.01], [0.0, 6.781, 3.01], [0.0, 4.226, 3.01], [-4.17, 6.781, 3.01], [-4.17, 4.226, 3.01], [2.085, 3.392, 4.214], [-6.256, 7.615, 4.214], [-2.085, 3.392, 4.214], [2.085, 7.615, 4.214], [-2.085, 10.169, 4.214], [-2.085, 7.615, 4.214], [-6.226, 6.873, 6.723], [-2.135, 11.102, 6.571], [2.046, 6.776, 6.583], [2.073, 4.225, 6.56], [-2.074, 6.749, 6.608], [-2.083, 4.217, 6.556], [-0.003, 3.394, 7.792], [-4.255, 3.55, 7.907], [-4.192, 10.303, 7.922], [-4.016, 7.686, 8.007], [-0.183, 0.83, 8.036], [0.015, 7.654, 8.114], [-0.794, 4.958, 9.966], [1.829, 3.619, 10.079], [-2.14, 7.802, 10.14], [2.125, 7.866, 10.173], [-3.665, 4.764, 10.18], [-3.73, 11.357, 10.392], [-1.987, 9.995, 11.729], [0.073, 6.884, 11.683], [3.99, 6.652, 11.73], [-2.008, 3.092, 11.922], [-3.836, 6.646, 12.004], [-6.009, 9.766, 12.632], [-6.57, 7.24, 13.846], [-4.71, 4.387, 13.866], [-3.505, 9.156, 13.884], [-1.75, 6.312, 13.945], [1.17, 8.211, 13.966], [-0.102, 3.366, 13.962], [2.993, 5.354, 13.966], [-2.951, 11.618, 15.47], [-1.17, 8.693, 15.529], [0.604, 5.756, 15.566], [-0.579, 1.014, 15.544], [-4.204, 6.784, 15.579], [-5.962, 9.631, 15.586], [-2.419, 3.939, 15.585], [-3.575, 9.186, 17.294], [2.99, 5.315, 17.306], [1.186, 8.222, 17.33], [-4.772, 4.362, 17.305], [-6.548, 7.256, 17.285], [-0.0, 3.386, 17.328], [-1.794, 6.298, 17.332], [-4.169, 6.772, 18.988], [-5.951, 9.671, 18.973], [0.607, 5.802, 18.969], [-1.19, 8.715, 18.97], [-2.977, 11.606, 18.95], [-0.599, 0.96, 18.953], [-2.394, 3.868, 18.975], [-3.571, 9.186, 20.662], [2.98, 5.317, 20.634], [1.187, 8.222, 20.675], [-4.763, 4.353, 20.672], [-6.547, 7.254, 20.634], [0.0, 3.384, 20.66], [-1.785, 6.29, 20.673], [-4.154, 6.763, 22.368], [-5.959, 9.676, 22.334], [0.595, 5.805, 22.351], [-1.191, 8.708, 22.362], [-2.976, 11.605, 22.316], [-0.602, 0.97, 22.306], [-2.376, 3.864, 22.343], [-3.568, 9.184, 24.02], [2.964, 5.311, 23.947], [1.183, 8.225, 24.046], [-4.744, 4.347, 24.041], [-6.55, 7.251, 23.951], [0.002, 3.39, 24.017], [-1.778, 6.287, 24.02]]}}, {"contact_face": "(100)", "contact_strains_percent": [-0.8, -2.3], "area_angstrom2": 113.1, "formula": "Cd55Ir40S61Y52", "electron_barrier_eV": 0.08, "hole_barrier_eV": 2.09, "interface_energy_J_per_m2": -1.07, "rough_electron_barriers_at_the_semiconductors_upper_and_lower_faces_from_the_field_in_its_middle_eV": [0.01, 0.15], "depth_of_the_deepest_atom_whose_bonding_differs_from_the_bulks_angstrom": 3.6, "k_mesh": [4, 2, 1], "largest_force_eV_per_angstrom": 0.119, "relaxation_settled": true, "thickest_mixed_layer_angstrom": 2.5, "contact_atoms": 92, "contact_atoms_over_3.6_angstrom_from_the_semiconductors": 60, "structure_from_the_learned_potential": {"lattice_angstrom": [[0.0, 6.778, 0.0], [-16.681, 0.0, 0.0], [0.037, 3.304, 43.233]], "species": ["Ir", "Ir", "Ir", "Ir", "Ir", "Ir", "Ir", "Ir", "Ir", "Y", "Ir", "Y", "Y", "Y", "Y", "Y", "Y", "Y", "Y", "S", "S", "S", "S", "S", "S", "Y", "S", "Cd", "Y", "S", "Cd", "Cd", "Cd", "Cd", "Cd", "Cd", "S", "S", "S", "S", "Cd", "Cd", "S", "S", "Cd", "S", "Cd", "Cd", "Cd", "S", "Cd", "S", "Cd", "S", "Cd", "S", "Cd", "S", "Cd", "S", "Cd", "S", "Cd", "S", "Cd", "S", "Cd", "S", "Cd", "S", "Cd", "S", "Cd", "S", "Cd", "S", "Cd", "S", "Cd", "S", "Cd", "S", "Cd", "S", "Cd", "S", "Cd", "S", "Cd", "S", "Cd", "S", "Cd", "S", "Cd", "S", "Cd", "S", "Cd", "S", "Cd", "S", "Cd", "S", "Cd", "S", "Cd", "S", "Cd", "S", "Cd", "S", "Cd", "S", "Cd", "Cd", "Cd", "S", "S", "Cd", "S", "S", "Cd", "Cd", "Cd", "Cd", "Cd", "Y", "Cd", "S", "S", "S", "S", "S", "S", "S", "S", "S", "Y", "Y", "Y", "Y", "Y", "Y", "Y", "Y", "Y", "Y", "Ir", "Ir", "Ir", "Ir", "Ir", "Ir", "Ir", "Ir", "Ir", "Ir", "Y", "Y", "Y", "Y", "Y", "Y", "Y", "Y", "Y", "Y", "Ir", "Ir", "Ir", "Ir", "Ir", "Ir", "Ir", "Ir", "Ir", "Ir", "Y", "Y", "Y", "Y", "Y", "Y", "Y", "Y", "Y", "Y", "Ir", "Ir", "Ir", "Ir", "Ir", "Ir", "Ir", "Ir", "Ir", "Ir", "Y", "Y", "Y", "Y", "Y", "Y", "Y", "Y", "Y", "Y"], "cartesian_positions_angstrom": [[-9.124, 2.792, -17.427], [-15.925, 6.157, -17.279], [-2.439, 6.142, -17.311], [-12.373, 6.152, -17.277], [-9.21, 6.23, -17.297], [-5.821, 2.9, -17.25], [-5.749, 6.22, -17.141], [-2.428, 2.747, -17.032], [-14.957, 2.114, -16.709], [-11.84, 1.963, -16.184], [-13.49, 4.144, -15.915], [-7.629, 1.161, -15.642], [-4.254, 1.245, -15.513], [-7.483, 4.624, -15.569], [-0.013, 3.976, -15.638], [-3.889, 4.645, -15.412], [-1.022, 0.641, -15.325], [-14.393, -0.121, -14.974], [-10.91, 5.348, -14.922], [-9.561, 2.953, -15.0], [-5.857, 2.972, -14.125], [-12.228, 0.79, -13.592], [-3.106, 6.625, -13.562], [-16.04, 1.854, -13.571], [-8.478, 6.402, -13.547], [-13.804, 3.384, -13.265], [-15.939, 5.199, -13.224], [-1.99, 3.332, -13.185], [-9.994, 1.678, -12.514], [-11.224, 4.023, -12.383], [-16.434, 0.29, -11.467], [-7.29, 5.797, -11.342], [-3.497, 1.422, -11.381], [-12.8, 6.122, -10.881], [-2.483, 3.98, -10.387], [-9.702, 4.471, -10.327], [-5.963, 0.94, -10.36], [-10.388, 0.312, -10.287], [-1.871, 6.537, -10.271], [-14.45, 1.267, -10.201], [-7.06, 3.228, -10.19], [-14.095, 3.859, -10.047], [-10.424, 4.208, -7.886], [-6.252, 4.161, -7.912], [-14.6, 0.169, -7.837], [-2.167, 4.036, -7.824], [-6.197, -0.047, -7.897], [-2.042, 6.615, -7.71], [-10.394, 6.791, -7.674], [-14.668, 4.379, -7.641], [-8.34, 3.415, -6.609], [-8.253, 0.84, -6.66], [-4.232, 3.303, -6.573], [-4.152, 0.755, -6.651], [-16.753, 3.372, -6.587], [-16.694, 0.839, -6.609], [-12.53, 3.447, -6.615], [-12.49, 0.896, -6.616], [-4.17, 0.003, -4.214], [-4.17, 4.226, -4.214], [-16.681, 0.003, -4.214], [-16.681, 4.226, -4.214], [-12.511, 0.003, -4.214], [-12.511, 4.226, -4.214], [-8.341, 0.003, -4.214], [-8.341, 4.226, -4.214], [-6.256, 3.392, -3.01], [-6.256, 0.837, -3.01], [-2.085, 3.392, -3.01], [-2.085, 0.837, -3.01], [-14.596, 3.392, -3.01], [-14.596, 0.837, -3.01], [-10.426, 3.392, -3.01], [-10.426, 0.837, -3.01], [-2.085, 0.003, -0.602], [-2.085, 4.226, -0.602], [-14.596, 0.003, -0.602], [-14.596, 4.226, -0.602], [-10.426, 0.003, -0.602], [-10.426, 4.226, -0.602], [-6.256, 0.003, -0.602], [-6.256, 4.226, -0.602], [-4.17, 3.392, 0.602], [-4.17, 0.837, 0.602], [-16.681, 3.392, 0.602], [-16.681, 0.837, 0.602], [-12.511, 3.392, 0.602], [-12.511, 0.837, 0.602], [-8.341, 3.392, 0.602], [-8.341, 0.837, 0.602], [-16.681, 0.003, 3.01], [-16.681, 4.226, 3.01], [-12.511, 0.003, 3.01], [-12.511, 4.226, 3.01], [-8.341, 0.003, 3.01], [-8.341, 4.226, 3.01], [-4.17, 0.003, 3.01], [-4.17, 4.226, 3.01], [-2.085, 3.392, 4.214], [-2.085, 0.837, 4.214], [-14.596, 3.392, 4.214], [-14.596, 0.837, 4.214], [-10.426, 3.392, 4.214], [-10.426, 0.837, 4.214], [-6.256, 3.392, 4.214], [-6.256, 0.837, 4.214], [-14.716, 0.109, 6.645], [-14.623, 4.31, 6.566], [-10.292, 0.036, 6.607], [-10.3, 4.244, 6.609], [-6.232, 0.041, 6.658], [-6.228, 4.24, 6.563], [-2.15, 0.107, 6.652], [-2.157, 4.279, 6.59], [-8.255, 3.452, 8.009], [-12.48, 3.557, 7.69], [-0.045, 3.654, 7.759], [-12.502, 0.926, 7.734], [-8.325, 0.847, 8.025], [-4.155, 3.491, 8.012], [-4.173, 0.877, 8.02], [-16.732, 0.861, 8.102], [-3.97, 5.735, 9.805], [-0.256, 5.798, 9.934], [-6.153, 3.937, 9.992], [-12.351, 4.507, 10.178], [-8.359, 5.697, 9.796], [-12.492, 1.371, 10.322], [-0.148, 3.019, 10.389], [-10.609, 2.692, 11.549], [-14.476, 2.626, 11.555], [-2.37, 6.087, 11.853], [-12.444, 6.15, 12.124], [-2.048, 2.685, 12.12], [-15.789, 6.069, 12.292], [-5.859, 2.709, 12.231], [-9.073, 6.09, 12.245], [-5.74, 6.087, 12.106], [-4.002, 0.982, 13.436], [-4.007, 4.41, 13.473], [-14.11, 4.377, 13.755], [-10.726, 1.006, 13.754], [-7.371, 0.971, 13.693], [-10.727, 4.393, 13.727], [-0.759, 0.962, 13.775], [-14.12, 0.978, 13.813], [-0.786, 4.442, 13.805], [-7.354, 4.442, 13.741], [-15.788, 2.698, 15.443], [-12.42, 2.694, 15.433], [-9.036, 2.699, 15.393], [-5.666, 6.102, 15.38], [-2.44, 6.097, 15.432], [-5.654, 2.68, 15.396], [-2.473, 2.687, 15.442], [-12.41, 6.068, 15.519], [-9.068, 6.089, 15.518], [-15.732, 6.07, 15.57], [-0.752, 1.003, 17.263], [-14.076, 0.992, 17.289], [-10.718, 0.997, 17.254], [-7.363, 1.006, 17.206], [-4.068, 1.014, 17.19], [-0.754, 4.383, 17.274], [-14.074, 4.372, 17.272], [-10.716, 4.38, 17.239], [-7.361, 4.394, 17.214], [-4.069, 4.385, 17.184], [-2.403, 2.703, 19.01], [-15.754, 2.686, 19.006], [-12.4, 2.678, 18.997], [-9.041, 2.693, 18.963], [-5.714, 2.705, 18.993], [-2.406, 6.084, 18.982], [-15.752, 6.069, 19.013], [-12.404, 6.07, 19.002], [-9.041, 6.082, 18.997], [-5.712, 6.09, 18.963], [-0.734, 1.001, 20.752], [-14.085, 0.972, 20.791], [-10.729, 0.98, 20.748], [-7.375, 1.004, 20.717], [-4.052, 1.015, 20.735], [-0.722, 4.384, 20.788], [-14.071, 4.36, 20.76], [-10.725, 4.379, 20.707], [-7.377, 4.404, 20.72], [-4.052, 4.404, 20.735], [-2.381, 2.728, 22.536], [-15.751, 2.654, 22.549], [-12.419, 2.604, 22.488], [-9.054, 2.671, 22.442], [-5.685, 2.714, 22.496], [-2.397, 6.089, 22.484], [-15.749, 6.079, 22.504], [-12.422, 6.079, 22.514], [-9.038, 6.117, 22.515], [-5.708, 6.11, 22.45], [-0.784, 1.019, 24.22], [-14.168, 0.825, 24.417], [-10.776, 0.979, 24.294], [-7.39, 1.056, 24.211], [-4.065, 1.01, 24.263], [-0.676, 4.491, 24.372], [-14.016, 4.258, 24.21], [-10.671, 4.334, 24.063], [-7.347, 4.417, 24.191], [-4.03, 4.45, 24.266]]}, "structure_relaxed_in_r2scan": {"lattice_angstrom": [[0.0, 6.778, 0.0], [-16.681, 0.0, 0.0], [0.057, 3.293, 43.215]], "species": ["Ir", "Ir", "Ir", "Ir", "Ir", "Ir", "Ir", "Ir", "Ir", "Y", "Ir", "Y", "Y", "Y", "Y", "Y", "Y", "Y", "Y", "S", "S", "S", "S", "S", "S", "Y", "S", "Cd", "Y", "S", "Cd", "Cd", "Cd", "Cd", "Cd", "Cd", "S", "S", "S", "S", "Cd", "Cd", "S", "S", "Cd", "S", "Cd", "Cd", "Cd", "S", "Cd", "S", "Cd", "S", "Cd", "S", "Cd", "S", "Cd", "S", "Cd", "S", "Cd", "S", "Cd", "S", "Cd", "S", "Cd", "S", "Cd", "S", "Cd", "S", "Cd", "S", "Cd", "S", "Cd", "S", "Cd", "S", "Cd", "S", "Cd", "S", "Cd", "S", "Cd", "S", "Cd", "S", "Cd", "S", "Cd", "S", "Cd", "S", "Cd", "S", "Cd", "S", "Cd", "S", "Cd", "S", "Cd", "S", "Cd", "S", "Cd", "S", "Cd", "S", "Cd", "Cd", "Cd", "S", "S", "Cd", "S", "S", "Cd", "Cd", "Cd", "Cd", "Cd", "Y", "Cd", "S", "S", "S", "S", "S", "S", "S", "S", "S", "Y", "Y", "Y", "Y", "Y", "Y", "Y", "Y", "Y", "Y", "Ir", "Ir", "Ir", "Ir", "Ir", "Ir", "Ir", "Ir", "Ir", "Ir", "Y", "Y", "Y", "Y", "Y", "Y", "Y", "Y", "Y", "Y", "Ir", "Ir", "Ir", "Ir", "Ir", "Ir", "Ir", "Ir", "Ir", "Ir", "Y", "Y", "Y", "Y", "Y", "Y", "Y", "Y", "Y", "Y", "Ir", "Ir", "Ir", "Ir", "Ir", "Ir", "Ir", "Ir", "Ir", "Ir", "Y", "Y", "Y", "Y", "Y", "Y", "Y", "Y", "Y", "Y"], "cartesian_positions_angstrom": [[-9.174, 2.806, -17.413], [-15.92, 6.171, -17.259], [-2.448, 6.136, -17.273], [-12.44, 6.181, -17.313], [-9.2, 6.234, -17.273], [-5.845, 2.886, -17.289], [-5.771, 6.232, -17.162], [-2.464, 2.754, -17.118], [-15.026, 2.223, -16.7], [-11.847, 1.959, -16.152], [-13.477, 4.203, -15.934], [-7.665, 1.137, -15.646], [-4.29, 1.31, -15.534], [-7.468, 4.602, -15.574], [-0.099, 4.046, -15.628], [-3.885, 4.689, -15.407], [-1.044, 0.722, -15.362], [-14.412, -0.048, -14.99], [-10.89, 5.354, -14.976], [-9.554, 2.945, -14.967], [-5.802, 3.068, -14.005], [-12.212, 0.797, -13.592], [-3.104, 6.74, -13.569], [-16.045, 1.863, -13.562], [-8.488, 6.405, -13.535], [-13.798, 3.403, -13.342], [-15.897, 5.222, -13.24], [-2.042, 3.37, -13.144], [-9.992, 1.706, -12.455], [-11.281, 4.047, -12.422], [-16.418, 0.279, -11.481], [-6.954, 5.657, -11.573], [-3.533, 1.42, -11.296], [-12.778, 6.047, -10.898], [-2.556, 3.945, -10.327], [-9.625, 4.395, -10.359], [-5.94, 0.915, -10.357], [-10.392, 0.187, -10.293], [-1.861, 6.493, -10.279], [-14.419, 1.216, -10.202], [-7.061, 3.187, -10.288], [-14.178, 3.817, -10.066], [-10.419, 4.216, -7.855], [-6.273, 4.172, -7.928], [-14.576, 0.142, -7.848], [-2.172, 4.066, -7.772], [-6.189, -0.046, -7.941], [-2.036, 6.641, -7.735], [-10.381, 6.792, -7.703], [-14.65, 4.361, -7.628], [-8.333, 3.415, -6.625], [-8.243, 0.839, -6.654], [-4.275, 3.315, -6.592], [-4.151, 0.763, -6.645], [-16.74, 3.365, -6.595], [-16.676, 0.834, -6.61], [-12.504, 3.441, -6.622], [-12.477, 0.891, -6.606], [-4.17, 0.003, -4.214], [-4.17, 4.226, -4.214], [-16.681, 0.003, -4.214], [-16.681, 4.226, -4.214], [-12.511, 0.003, -4.214], [-12.511, 4.226, -4.214], [-8.341, 0.003, -4.214], [-8.341, 4.226, -4.214], [-6.256, 3.392, -3.01], [-6.256, 0.837, -3.01], [-2.085, 3.392, -3.01], [-2.085, 0.837, -3.01], [-14.596, 3.392, -3.01], [-14.596, 0.837, -3.01], [-10.426, 3.392, -3.01], [-10.426, 0.837, -3.01], [-2.085, 0.003, -0.602], [-2.085, 4.226, -0.602], [-14.596, 0.003, -0.602], [-14.596, 4.226, -0.602], [-10.426, 0.003, -0.602], [-10.426, 4.226, -0.602], [-6.256, 0.003, -0.602], [-6.256, 4.226, -0.602], [-4.17, 3.392, 0.602], [-4.17, 0.837, 0.602], [-16.681, 3.392, 0.602], [-16.681, 0.837, 0.602], [-12.511, 3.392, 0.602], [-12.511, 0.837, 0.602], [-8.341, 3.392, 0.602], [-8.341, 0.837, 0.602], [-16.681, 0.003, 3.01], [-16.681, 4.226, 3.01], [-12.511, 0.003, 3.01], [-12.511, 4.226, 3.01], [-8.341, 0.003, 3.01], [-8.341, 4.226, 3.01], [-4.17, 0.003, 3.01], [-4.17, 4.226, 3.01], [-2.085, 3.392, 4.214], [-2.085, 0.837, 4.214], [-14.596, 3.392, 4.214], [-14.596, 0.837, 4.214], [-10.426, 3.392, 4.214], [-10.426, 0.837, 4.214], [-6.256, 3.392, 4.214], [-6.256, 0.837, 4.214], [-14.712, 0.124, 6.671], [-14.629, 4.33, 6.546], [-10.298, 0.038, 6.613], [-10.288, 4.254, 6.601], [-6.21, 0.043, 6.659], [-6.209, 4.257, 6.532], [-2.151, 0.147, 6.678], [-2.169, 4.323, 6.563], [-8.23, 3.495, 7.998], [-12.481, 3.581, 7.711], [-0.061, 3.778, 7.805], [-12.496, 0.925, 7.718], [-8.305, 0.868, 7.988], [-4.152, 3.564, 8.038], [-4.173, 0.916, 8.029], [-16.74, 0.854, 8.175], [-4.017, 5.813, 9.845], [-0.301, 5.714, 9.978], [-6.174, 3.944, 10.02], [-12.33, 4.495, 10.223], [-8.329, 5.777, 9.782], [-12.505, 1.379, 10.33], [-0.133, 2.842, 10.365], [-10.629, 2.687, 11.549], [-14.485, 2.604, 11.565], [-2.359, 6.041, 11.865], [-12.438, 6.165, 12.111], [-2.035, 2.634, 12.07], [-15.783, 6.042, 12.254], [-5.856, 2.652, 12.187], [-9.08, 6.094, 12.174], [-5.75, 6.054, 12.038], [-4.016, 0.944, 13.49], [-4.034, 4.378, 13.508], [-14.106, 4.374, 13.783], [-10.712, 1.001, 13.772], [-7.373, 0.935, 13.724], [-10.712, 4.404, 13.74], [-0.76, 0.934, 13.782], [-14.12, 0.965, 13.835], [-0.784, 4.404, 13.789], [-7.362, 4.423, 13.731], [-15.784, 2.686, 15.458], [-12.419, 2.692, 15.449], [-9.033, 2.694, 15.412], [-5.682, 6.074, 15.402], [-2.44, 6.07, 15.436], [-5.667, 2.67, 15.407], [-2.482, 2.676, 15.436], [-12.412, 6.068, 15.518], [-9.06, 6.074, 15.516], [-15.739, 6.057, 15.562], [-0.757, 0.992, 17.272], [-14.081, 0.989, 17.305], [-10.724, 0.995, 17.266], [-7.376, 0.996, 17.235], [-4.079, 1.0, 17.203], [-0.759, 4.372, 17.28], [-14.078, 4.37, 17.294], [-10.723, 4.379, 17.254], [-7.375, 4.382, 17.236], [-4.08, 4.37, 17.2], [-2.412, 2.69, 18.996], [-15.758, 2.682, 19.004], [-12.412, 2.678, 19.004], [-9.051, 2.687, 18.971], [-5.716, 2.693, 18.995], [-2.412, 6.075, 18.98], [-15.757, 6.065, 19.014], [-12.412, 6.072, 19.009], [-9.054, 6.08, 18.992], [-5.718, 6.082, 18.971], [-0.738, 0.994, 20.74], [-14.088, 0.978, 20.785], [-10.74, 0.985, 20.742], [-7.39, 0.998, 20.717], [-4.059, 1.002, 20.731], [-0.73, 4.38, 20.767], [-14.078, 4.363, 20.766], [-10.733, 4.379, 20.704], [-7.39, 4.398, 20.717], [-4.06, 4.398, 20.724], [-2.388, 2.714, 22.514], [-15.752, 2.659, 22.536], [-12.43, 2.637, 22.501], [-9.07, 2.674, 22.444], [-5.695, 2.704, 22.485], [-2.397, 6.085, 22.484], [-15.762, 6.075, 22.494], [-12.42, 6.081, 22.504], [-9.054, 6.108, 22.485], [-5.711, 6.105, 22.459], [-0.771, 1.0, 24.197], [-14.167, 0.852, 24.345], [-10.766, 0.99, 24.263], [-7.406, 1.044, 24.19], [-4.066, 1.012, 24.242], [-0.693, 4.448, 24.318], [-14.056, 4.304, 24.217], [-10.684, 4.348, 24.069], [-7.373, 4.411, 24.168], [-4.044, 4.427, 24.222]]}}], "notes_on_the_results": {"notes": ["in cells 1 and 2 the two interfaces together are rich in the semiconductor's anions, as the search could choose among a face's endings and add atoms; a real contact with fewer to draw on could have another barrier", "the chemical potentials given are in the middle of the range that the two crystals allow; the search could add or remove atoms at those, as if from a reservoir, and the interface energy includes what that gained; had the two crystals been their only source, with pure elements left over, the same cells would give about 0.0 J/m², or less if those elements reacted in turn", "at electron barriers under 0.18 eV the Fermi level is inside r²SCAN's own conduction band, whose electrons may hold the barrier up", "in all of its cells the two crystals have mixed, so the interface isn't abrupt: the barrier there is that of the mixed layer found, and not of the contact's own crystal and face, and the interface energy includes the heat of that reaction, as far as this thin cell and short search let it go", "the calculated gap is 0.2 to 0.4 eV narrower than the measured one"]}, "run_times": ["structure search with the learned potential PET-MAD, 3 runs (102 to 208 atoms): 703 to 1,215 s each on 16 vCPUs (AMD EPYC).", "r²SCAN relaxation in our DFT code (146 atoms): 284 s on 16 vCPUs (AMD EPYC).", "r²SCAN single point in our DFT code (146 atoms): 361 s on 60 vCPUs (AMD EPYC).", "r²SCAN relaxation in our DFT code (208 atoms): 576 s on 60 vCPUs (AMD EPYC).", "r²SCAN single point in our DFT code (208 atoms): 253 s on 60 vCPUs (AMD EPYC)."]}